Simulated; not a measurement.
{"formula": "NbOICl2", "space_group": "C2", "property": "spin–orbit splittings at the band edges", "method": {"name": "r²SCAN with spin–orbit coupling", "program": "dft", "known_error": "In our tests on 11 semiconductors with no atom heavier than tellurium, r²SCAN's split-off energies were typically 5% under the measured ones (in Carrier and Wei, arXiv:cond-mat/0403409), while its gaps are usually too narrow, and its spin splittings have had only one test against measurement (Sakano et al., arXiv:1205.3005)."}, "notes": ["The bands, and so the gap, were made self-consistent with spin–orbit coupling, with no atom moved.", "Coordinates of k are in the reciprocal axes of the conventional cell.", "The remaining notes are on the crystal's structure and ground state.", "The gap of a halide in r²SCAN+rVV10 is typically 25 to 35% too narrow, by our tests."], "values": {"r²SCAN_gap_without_the_coupling_eV": 1.48, "r²SCAN_gap_with_the_coupling_eV": 1.37, "valence_top_at": "near k = (0.83, 0, −0.75)", "conduction_bottom_at": "near k = (0.97, 0.11, −0.03)", "valence_spin_splitting_meV": 90, "valence_spin_splitting_coefficient_α_eV_Å": 0.4, "conduction_spin_splitting_meV": 10}, "structure": {"cell": {"a": 13.025, "b": 3.875, "c": 11.368, "beta": 116.31}, "sites": [["Nb", "4c", 0.1145, 0, 0.183], ["O", "4c", 0.1032, 0.5372, 0.1702], ["I", "4c", 0.0968, 0.0426, 0.4061], ["Cl", "4c", 0.1011, 0.0499, 0.9522], ["Cl", "4c", 0.1905, 0.5442, 0.7378]], "relaxed_in": "r²SCAN+rVV10", "starting_structure": "a calculated one from the Open Quantum Materials Database"}, "ground_state": {"method": "r²SCAN+rVV10", "program": "dft", "energy_above_hull_meV_per_atom": 0, "magnetic_order": "none"}, "notes_on_the_results": {"notes": ["Without the coupling, the valence edge at the zone-boundary point k = (1, 0, 0) has three levels within 720 meV. With it, the second pair of levels there lies 350 meV lower than the first, and the third 881 meV lower. The closest fit to one threefold level has a split-off energy of 454 meV. That doesn't count as a value, since levels so far apart may be unrelated, and fit by chance.", "Without the coupling, the conduction edge isn't a threefold level that lies clear of the other bands, so it gets no split-off energy.", "Spins at the valence edge: the band's two branches lie 90 meV apart. The edge lies 0.140 Å⁻¹ from the zone-boundary point k = (1, 0, 0), where time reversal makes them meet, and 30 meV higher than the band there. Near that point they part by 2αk, with a linear coefficient α of 0.40 eV Å roughly along [1 0 3] and next to nothing across it. The spins keep mostly to one axis, roughly along [0 0 1]. Their component along it makes up 100% of their squared length, with each direction of k weighted by its splitting squared. Rashba's pattern makes up 4% of the spins' squared length, with the same weights.", "Spins at the conduction edge: the band's two branches lie 9.6 meV apart. The edge lies 0.182 Å⁻¹ from the zone-boundary point k = (1, 0, 0), where time reversal makes them meet, and 15 meV lower than the band there. That is more than the splitting, so the edge has been moved by something else, and no linear coefficient describes it. Close to that point the band's branches part by 2αk, with α of 0.10 eV Å along [3 0 2] and under 0.05 across it, which doesn't count as the edge's."]}, "run_times": {"this_property": ["r²SCAN single point, 2 runs (10 atoms): 12 s (36 k-points) and 27 s (160 k-points) on 4 vCPUs (Intel Xeon).", "r²SCAN single point with band energies (10 atoms, 36 k-points, bands at 99 k-points): 7 s on 16 vCPUs (AMD EPYC).", "r²SCAN single point with band energies, 2 runs (10 atoms, 36 k-points): 15 s (bands at 15 k-points) and 18 s (bands at 25 k-points) on 4 vCPUs (Intel Xeon).", "r²SCAN+SOC single point with band energies (10 atoms, 36 k-points, with a search for the band edges over many further k-points): 17 s on 16 vCPUs (AMD EPYC).", "Together these used 11 vCPU-minutes."]}}